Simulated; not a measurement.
{"series": "Impurities in place of O at interface 1, in a stack of amorphous HfO₂ between W(110) electrodes with 6.2 more O per nm², by the element", "what_changes": "the element", "about": "These values are gathered from the members' own records, and the series may have further members that aren't given here. A pair of members is compared in the methods that have both. The methods disagree on it if two put it in opposite orders, each by more than any stated margin, and it's otherwise too close to tell if one is within that margin. Signs are counted likewise. A percentage is null where the mean size is within the margin. Agreement between methods doesn't show that they're right.", "quantities": [{"quantity": "the formation energy at the electrode's Fermi level, with atoms from their elements, in eV", "methods_and_checks": ["Plane-wave PAW DFT, with waves that fade out about a cutoff of 510 eV and end at 561, a shifted 2×2×1 k-mesh and 0.2 eV of Gaussian smearing, extrapolated to none. The meta-GGA r²SCAN relaxed all the atoms, and so did the screened hybrid HSE06 for a defect that was put over 3.5 Å into the oxide. The other values, with the meta-GGA LAK's and the GGA PBEsol's, are single points on r²SCAN's structures. Each functional's last run had a search for lower electronic states, and a free spin unless a note says otherwise. A hybrid gives the oxide the widest gap of these, and is the least suited to the metal. Against 10 measured barriers for electrons, in stacks with stoichiometric interfaces, HSE06 was 1.34 eV off on average (42% of their size), mostly too low. That failed our check, as it did no better between like cases than predicting no change. Against 8 measured barriers for electrons, in stacks with oxidised interfaces, HSE06 was 0.80 eV off on average (25% of their size), mostly too low. That failed our check, as it did no better between like cases than predicting no change. A defect's shift of the barrier had the measured sign in 9 of 9 cases in HSE06, as a median over sites, though 7 of those medians were under 0.1 eV. No formation energy or size of a shift was checked. The cell is neutral, so any charge on the defect comes from the electrodes, whose Fermi level sets it. Every value is for this cell's 8.8 × 10¹³ defects per cm², with no correction to a lone defect. Inside the oxide that density favours smaller charges, lowers a positive defect's levels and raises a negative one's. No value has vibrations or temperature. The site lies 1.5 Å from the electrode's outer plane at interface 1, where O97 had two W and one Hf."], "members": [{"member": "C", "note": "The barrier's shift is this form's, and not the defect's in general. In r²SCAN another form, in which no atom has left its site, is 0.06 eV higher, and at this cell's density shifts it by +0.10 eV instead of −0.03.", "HSE06": 4.03, "LAK": 4.39, "r²SCAN": 4.23, "PBEsol": 4.13}, {"member": "Cl", "note": "In r²SCAN the bonding also changed over 5 Å from the defect (W79–O134), which is particular to this model, and the bands' shifts include that dipole.", "HSE06": 4.84, "LAK": 5.17, "r²SCAN": 4.74, "PBEsol": 4.29}, {"member": "F", "note": "The barrier's shift is this form's, and not the defect's in general. In r²SCAN another form is 0.04 eV higher, and at this cell's density shifts it by +0.14 eV instead of −0.10.", "HSE06": 0.74, "LAK": 0.46, "r²SCAN": 0.58, "PBEsol": 0.76}, {"member": "H", "HSE06": 3.58, "LAK": 3.77, "r²SCAN": 3.82, "PBEsol": 3.59}, {"member": "N", "HSE06": 1.93, "LAK": 2.16, "r²SCAN": 2.08, "PBEsol": 1.9}], "agreement": {"margin": 0.05, "all methods": {"on_each_member's_sign": {"agree": 5, "disagree": 0}, "on_each_pair's_order": {"agree": 10, "disagree": 0}}, "LAK against HSE06": {"on_each_member's_sign": {"agree": 5, "disagree": 0}, "on_each_pair's_order": {"agree": 10, "disagree": 0}, "mean_difference": 0.166, "mean_absolute_difference_as_percent_of_the_mean_size": 9.2, "mean_absolute_difference_in_changes_between_members_as_percent_of_their_mean_size": 13.8}, "r²SCAN against HSE06": {"on_each_member's_sign": {"agree": 5, "disagree": 0}, "on_each_pair's_order": {"agree": 10, "disagree": 0}, "mean_difference": 0.066, "mean_absolute_difference_as_percent_of_the_mean_size": 5.6, "mean_absolute_difference_in_changes_between_members_as_percent_of_their_mean_size": 10.7}, "PBEsol against HSE06": {"on_each_member's_sign": {"agree": 5, "disagree": 0}, "on_each_pair's_order": {"agree": 10, "disagree": 0}, "mean_difference": -0.09, "mean_absolute_difference_as_percent_of_the_mean_size": 4.7, "mean_absolute_difference_in_changes_between_members_as_percent_of_their_mean_size": 13.1}}}, {"quantity": "the shift of the electron barrier at the nearer interface, in eV", "methods_and_checks": ["Plane-wave PAW DFT, with waves that fade out about a cutoff of 510 eV and end at 561, a shifted 2×2×1 k-mesh and 0.2 eV of Gaussian smearing, extrapolated to none. The meta-GGA r²SCAN relaxed all the atoms, and so did the screened hybrid HSE06 for a defect that was put over 3.5 Å into the oxide. The other values, with the meta-GGA LAK's and the GGA PBEsol's, are single points on r²SCAN's structures. Each functional's last run had a search for lower electronic states, and a free spin unless a note says otherwise. A hybrid gives the oxide the widest gap of these, and is the least suited to the metal. Against 10 measured barriers for electrons, in stacks with stoichiometric interfaces, HSE06 was 1.34 eV off on average (42% of their size), mostly too low. That failed our check, as it did no better between like cases than predicting no change. Against 8 measured barriers for electrons, in stacks with oxidised interfaces, HSE06 was 0.80 eV off on average (25% of their size), mostly too low. That failed our check, as it did no better between like cases than predicting no change. A defect's shift of the barrier had the measured sign in 9 of 9 cases in HSE06, as a median over sites, though 7 of those medians were under 0.1 eV. No formation energy or size of a shift was checked. The cell is neutral, so any charge on the defect comes from the electrodes, whose Fermi level sets it. Every value is for this cell's 8.8 × 10¹³ defects per cm², with no correction to a lone defect. Inside the oxide that density favours smaller charges, lowers a positive defect's levels and raises a negative one's. No value has vibrations or temperature. The site lies 1.5 Å from the electrode's outer plane at interface 1, where O97 had two W and one Hf."], "members": [{"member": "C", "note": "The barrier's shift is this form's, and not the defect's in general. In r²SCAN another form, in which no atom has left its site, is 0.06 eV higher, and at this cell's density shifts it by +0.10 eV instead of −0.03.", "HSE06": -0.03, "LAK": -0.04, "r²SCAN": -0.03, "PBEsol": -0.02}, {"member": "Cl", "note": "In r²SCAN the bonding also changed over 5 Å from the defect (W79–O134), which is particular to this model, and the bands' shifts include that dipole.", "HSE06": -0.13, "LAK": -0.12, "r²SCAN": -0.11, "PBEsol": -0.1}, {"member": "F", "note": "The barrier's shift is this form's, and not the defect's in general. In r²SCAN another form is 0.04 eV higher, and at this cell's density shifts it by +0.14 eV instead of −0.10.", "HSE06": -0.12, "LAK": -0.11, "r²SCAN": -0.1, "PBEsol": -0.09}, {"member": "H", "HSE06": -0.08, "LAK": -0.07, "r²SCAN": -0.07, "PBEsol": -0.05}, {"member": "N", "HSE06": 0.01, "LAK": 0.01, "r²SCAN": 0.01, "PBEsol": 0.02}], "agreement": {"margin": 0.02, "all methods": {"on_each_member's_sign": {"agree": 3, "disagree": 0, "too_close_to_tell": 2}, "on_each_pair's_order": {"agree": 9, "disagree": 0, "too_close_to_tell": 1}}, "LAK against HSE06": {"on_each_member's_sign": {"agree": 4, "disagree": 0, "too_close_to_tell": 1}, "on_each_pair's_order": {"agree": 9, "disagree": 0, "too_close_to_tell": 1}, "mean_difference": 0.004, "mean_absolute_difference_as_percent_of_the_mean_size": 10.8, "mean_absolute_difference_in_changes_between_members_as_percent_of_their_mean_size": 13.5}, "r²SCAN against HSE06": {"on_each_member's_sign": {"agree": 4, "disagree": 0, "too_close_to_tell": 1}, "on_each_pair's_order": {"agree": 9, "disagree": 0, "too_close_to_tell": 1}, "mean_difference": 0.01, "mean_absolute_difference_as_percent_of_the_mean_size": 13.5, "mean_absolute_difference_in_changes_between_members_as_percent_of_their_mean_size": 16.2}, "PBEsol against HSE06": {"on_each_member's_sign": {"agree": 3, "disagree": 0, "too_close_to_tell": 2}, "on_each_pair's_order": {"agree": 9, "disagree": 0, "too_close_to_tell": 1}, "mean_difference": 0.022, "mean_absolute_difference_as_percent_of_the_mean_size": 29.7, "mean_absolute_difference_in_changes_between_members_as_percent_of_their_mean_size": 16.2}}}]}